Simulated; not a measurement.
{"material": "amorphous Hf₈₅Al₁₅ oxide", "family": "amorphous high-κ oxides", "design": {"base": "Hf", "second": "Al", "second_percent": 15, "third": null, "third_percent": 0, "fourth": null, "fourth_percent": 0, "nitrogen": 0}, "nominal_atomic_percent": {"Al": 5.13, "Hf": 29.06, "O": 65.81}, "method": "One cell of this glass, which learned potentials quenched from the melt and DFT then relaxed. One cell's values scatter about the glass's. Springs kept the hot anions from pairing. So fast a quench leaves more disorder than a real glass has, and the composition may really crystallise or unmix. VASP then calculated the cells in r²SCAN+rVV10 at one k-point, without spin. A cell counts as relaxed if no force is over 0.15 eV/Å. A learned potential proposes how the ions follow a strain or a field, and directions in which it slides are pinned. That can leave one cell's modulus a fifth too high. The moduli are Voigt's averages, an upper bound. Neighbours are counted within 1.32 times the cation's usual distance to its three nearest anions, and their means are over the cations. The mean bond length averages each kind of bond's median. The formation energy is from the elements' crystals and molecules, whose runs had their own cutoff and k-meshes, with no correction. The electrons' responses are plain r²SCAN's. The spectrum is of independent electrons on a finer mesh, with the empty bands raised by HSE06's shift. Tauc's line is fitted where α is 30,000 to 200,000 per cm, and no gap is given where it ends well below the cells' lowest transitions. The index is at 633 nm, from ε∞ in a finite field, with that spectrum's dispersion.", "check_against_measurements": {"summary": "Against measurements on dense films and bulk glasses of oxides and oxynitrides, this method's mean error, and its root-mean-square error in a change, were: density 1% low and 5% (45 cases); Young's modulus 18% low and 21% (29 cases); index 1% high and 3% (34 cases); dielectric constant κ 3% low and 37% (76 cases); Tauc gap 13% low and 23% (31 cases, and 1 with no value). Over amorphous materials of all sorts, they were 1% high and 2% for 50 bond lengths, and 1% high and 13% for 53 coordination numbers. No formation energy or thermal conductivity was compared.", "properties": {"density": {"bar": "met", "least_change_taken_as_resolved": "12%"}, "Young's modulus": {"bar": "missed, with an error in a change of 21% (23% among films), against a bar of 11% and 64% for predicting no change", "least_change_taken_as_resolved": "26%"}, "refractive index": {"bar": "missed, with an error in a change of 4.1% among films, against a bar of 3.5% and 19% for predicting no change", "least_change_taken_as_resolved": "7%"}, "dielectric constant κ": {"bar": "missed, with an error in a change of 37% (45% among films), against a bar of 15% and 90% for predicting no change", "least_change_taken_as_resolved": "57%"}, "Tauc gap": {"bar": "missed, with an error in a change of 23%, against a bar of 9% and 39% for predicting no change", "least_change_taken_as_resolved": "26%"}, "mean bond length": {"bar": "missed, with an error in a change of 2.7% among films, against a bar of 2% and 22% for predicting no change", "least_change_taken_as_resolved": "4%"}, "mean coordination number": {"bar": "missed, with an error in a change of 13% (15% among films), against a bar of 10% and 69% for predicting no change", "least_change_taken_as_resolved": "17%"}}}, "atoms_in_the_cell": {"Al": 6, "Hf": 29, "O": 67}, "density_g_per_cm3": 8.735, "youngs_modulus_gpa": 158.6, "mean_coordination": 6.086, "mean_bond_length_angstrom": 2.069, "formation_energy_ev_per_atom": -3.659, "static_dielectric_constant": 16.693, "refractive_index": 2.042, "tauc_gap_ev": 5.571, "bulk_modulus_gpa": 157.941, "shear_modulus_gpa": 59.506, "electronic_dielectric_constant": 4.059, "hse06_gap_between_levels_at_gamma_ev": 5.525, "failures": [], "structure_from_the_learned_potential": {"cubic_cell_side_angstrom": 10.7, "positions_angstrom": {"Al": [[7.505, 1.915, 3.294], [4.44, 4.057, 6.917], [3.503, 3.06, 3.978], [6.505, 8.959, 10.062], [6.748, 2.147, 7.863], [9.164, 10.162, 1.741]], "Hf": [[6.274, 5.155, 4.151], [4.307, 3.864, 9.855], [8.971, 10.557, 7.962], [0.781, 1.212, 10.533], [9.087, 3.153, 5.299], [3.421, 7.725, 4.149], [1.224, 7.325, 7.107], [0.609, 2.597, 2.769], [2.556, 10.567, 2.824], [5.83, 10.126, 2.377], [8.652, 7.776, 4.573], [4.4, 0.559, 10.018], [9.017, 7.343, 9.652], [8.74, 4.359, 1.697], [0.739, 4.942, 0.06], [0.347, 5.533, 4.366], [2.782, 8.369, 10.561], [1.514, 0.175, 7.938], [4.224, 8.747, 7.488], [9.123, 3.868, 8.56], [7.684, 1.664, 0.172], [0.153, 7.785, 1.764], [1.479, 3.413, 7.008], [0.218, 9.92, 5.043], [7.02, 10.448, 5.326], [4.019, 1.075, 6.045], [6.003, 6.667, 1.136], [6.651, 6.02, 7.328], [3.517, 5.236, 2.058]], "O": [[9.597, 6.0, 0.443], [7.673, 3.531, 7.106], [6.432, 0.067, 10.481], [9.448, 8.695, 0.712], [8.391, 1.206, 4.841], [5.329, 5.187, 5.92], [5.242, 2.407, 6.871], [1.904, 9.107, 4.132], [4.933, 6.554, 3.175], [6.461, 8.648, 1.201], [3.987, 7.16, 0.918], [3.403, 2.191, 10.353], [5.177, 4.843, 0.733], [8.48, 3.665, 10.501], [9.882, 9.404, 3.197], [4.721, 9.058, 9.628], [0.293, 4.666, 8.882], [7.248, 6.623, 5.376], [4.749, 4.057, 3.305], [3.108, 4.006, 8.131], [10.59, 10.516, 9.194], [7.205, 3.435, 4.326], [7.699, 0.386, 2.075], [8.045, 9.098, 9.08], [7.365, 5.698, 2.371], [9.607, 0.822, 0.672], [1.713, 9.106, 1.532], [4.986, 9.977, 5.904], [4.204, 0.072, 1.314], [1.265, 6.985, 0.255], [8.434, 5.806, 8.324], [3.264, 3.483, 5.649], [3.752, 0.127, 7.935], [1.658, 1.201, 1.628], [7.167, 2.826, 1.718], [0.281, 3.05, 0.623], [2.107, 1.465, 6.466], [1.175, 2.071, 8.744], [0.499, 3.427, 4.737], [2.145, 6.401, 3.247], [4.265, 9.309, 3.326], [7.084, 0.483, 7.25], [8.461, 1.723, 8.872], [5.878, 2.293, 9.497], [6.071, 0.873, 3.883], [2.665, 7.789, 8.597], [10.48, 7.651, 8.394], [6.906, 7.076, 10.088], [1.266, 5.446, 6.283], [2.337, 10.412, 9.954], [3.506, 1.309, 4.048], [5.444, 4.796, 8.374], [0.056, 4.709, 2.373], [8.725, 9.339, 5.96], [5.909, 7.796, 7.572], [0.812, 0.756, 3.892], [9.819, 6.85, 3.177], [2.379, 3.646, 2.787], [9.229, 5.125, 4.984], [3.38, 7.472, 6.087], [7.126, 8.996, 3.875], [10.157, 3.075, 7.017], [9.262, 2.754, 3.024], [10.663, 7.618, 5.411], [2.711, 4.741, 0.245], [1.608, 9.313, 6.659], [10.464, 0.335, 6.695]]}}, "structure_relaxed_by_dft": {"cubic_cell_side_angstrom": 10.681, "positions_angstrom": {"Al": [[7.493, 1.911, 3.293], [4.429, 4.05, 6.91], [3.507, 3.044, 3.953], [6.498, 8.94, 10.051], [6.741, 2.142, 7.857], [9.147, 10.144, 1.734]], "Hf": [[6.257, 5.147, 4.15], [4.287, 3.857, 9.836], [8.961, 10.529, 7.949], [0.803, 1.212, 10.505], [9.073, 3.138, 5.286], [3.408, 7.711, 4.147], [1.217, 7.305, 7.088], [0.607, 2.584, 2.75], [2.554, 10.546, 2.822], [5.817, 10.112, 2.374], [8.641, 7.748, 4.562], [4.396, 0.561, 9.989], [9.002, 7.333, 9.649], [8.714, 4.367, 1.711], [0.731, 4.936, 0.07], [0.356, 5.515, 4.35], [2.77, 8.357, 10.54], [1.51, 0.169, 7.916], [4.229, 8.728, 7.477], [9.114, 3.868, 8.548], [7.68, 1.673, 0.175], [0.166, 7.78, 1.778], [1.475, 3.392, 6.974], [0.206, 9.905, 5.036], [7.009, 10.413, 5.318], [4.02, 1.084, 6.031], [5.985, 6.658, 1.136], [6.648, 5.991, 7.316], [3.508, 5.228, 2.055]], "O": [[9.575, 5.989, 0.464], [7.65, 3.54, 7.102], [6.427, 0.069, 10.451], [9.432, 8.68, 0.709], [8.391, 1.185, 4.821], [5.307, 5.18, 5.912], [5.235, 2.406, 6.878], [1.884, 9.074, 4.114], [4.907, 6.536, 3.178], [6.453, 8.638, 1.201], [3.973, 7.153, 0.92], [3.369, 2.183, 10.326], [5.166, 4.84, 0.729], [8.477, 3.662, 10.494], [9.856, 9.375, 3.187], [4.715, 9.044, 9.611], [0.293, 4.683, 8.869], [7.239, 6.601, 5.382], [4.748, 4.044, 3.289], [3.091, 3.989, 8.113], [10.574, 10.499, 9.183], [7.185, 3.42, 4.328], [7.684, 0.394, 2.07], [8.029, 9.082, 9.07], [7.342, 5.71, 2.384], [9.6, 0.83, 0.68], [1.715, 9.101, 1.517], [4.979, 9.953, 5.891], [4.193, 0.072, 1.305], [1.253, 6.982, 0.247], [8.427, 5.797, 8.32], [3.278, 3.452, 5.629], [3.749, 0.125, 7.915], [1.667, 1.195, 1.623], [7.149, 2.833, 1.725], [0.298, 3.04, 0.619], [2.106, 1.449, 6.438], [1.158, 2.07, 8.709], [0.501, 3.411, 4.728], [2.121, 6.404, 3.226], [4.254, 9.287, 3.316], [7.081, 0.484, 7.234], [8.447, 1.724, 8.856], [5.865, 2.296, 9.488], [6.06, 0.874, 3.892], [2.647, 7.793, 8.575], [10.45, 7.66, 8.37], [6.896, 7.061, 10.074], [1.278, 5.426, 6.256], [2.334, 10.395, 9.923], [3.503, 1.297, 4.03], [5.424, 4.789, 8.366], [0.055, 4.692, 2.36], [8.718, 9.311, 5.951], [5.91, 7.775, 7.562], [0.812, 0.75, 3.883], [9.806, 6.827, 3.169], [2.367, 3.645, 2.787], [9.209, 5.108, 4.957], [3.365, 7.46, 6.082], [7.106, 8.967, 3.861], [10.138, 3.088, 7.0], [9.245, 2.749, 3.022], [10.644, 7.589, 5.4], [2.703, 4.744, 0.241], [1.583, 9.293, 6.629], [10.439, 0.353, 6.683]]}}, "run_times": ["melt and quench on the learned potential PET-MAD-S 1.6, 2 runs (102 atoms): 5,685 to 7,528 s each on 4 vCPUs (AMD EPYC).", "r²SCAN+rVV10 relaxation in VASP, 6 runs (97 to 102 atoms): 261 to 987 s each on 16 vCPUs (AMD EPYC, Intel Xeon).", "r²SCAN response to a field in VASP, 4 runs (97 to 102 atoms): 830 to 1,935 s each on 16 vCPUs (AMD EPYC, Intel Xeon).", "r²SCAN+rVV10 force constants in VASP, 4 runs (97 to 102 atoms): 506 to 1,117 s each on 16 vCPUs (AMD EPYC).", "r²SCAN+rVV10 elastic constants in VASP, 5 runs (97 to 102 atoms): 752 to 1,141 s each on 16 vCPUs (AMD EPYC, Intel Xeon).", "HSE06 levels in VASP, 4 runs (97 to 102 atoms): 169 to 264 s each on 16 vCPUs (AMD EPYC, Intel Xeon).", "r²SCAN optical spectrum in VASP, 4 runs (97 to 102 atoms): 566 to 755 s each on 16 vCPUs (AMD EPYC, Intel Xeon).", "melt and quench on the learned potential PET-MAD-S 1.6 (with VASP's single points, to correct its pressure), 4 runs (97 to 102 atoms): 2,963 to 9,723 s each on 4 vCPUs (AMD EPYC, Intel Xeon).", "r²SCAN+rVV10 elastic constants in VASP, with no result: 1,196 s on 16 vCPUs (AMD EPYC)."]}